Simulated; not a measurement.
{"formula": "Sr4BiO(PO4)3", "space_group": "P2_1/m", "property": "electric field gradients and quadrupole couplings", "method": {"name": "r²SCAN", "program": "dft", "known_error": "In our tests on 74 crystals, 83 quadrupole couplings of various elements lay typically 10% from the measured ones, and within 25% four times in five, though small ones can be far off."}, "notes": ["The gradients are for atoms at rest. Vzz is the tensor's principal value of largest size. A coupling is the size of eQVzz/h, for the isotope's tabulated quadrupole moment Q (Stone, IAEA, INDC(NDS)-0833, 2021, and for Bi arXiv:2503.19488). A site's number counts its element's sites in the structure's order. The gradients are calculated with harder PAW data than usual, which can change the gradients at elements other than Bi by about a tenth.", "Spin–orbit coupling is left out, which can move the gradients at and beside Bi. In our tests it moved some heavy elements' by next to nothing, and Bi's in Bi₂Se₃ by over half.", "The remaining notes are on the crystal's structure and ground state.", "With spin–orbit coupling a gap in r²SCAN is usually too narrow, so it needn't be nearer the real one than the gap without."], "caution": "The crystal's structure or ground state is in some doubt; see the notes after the results.", "structure": {"cell": {"a": 9.63, "b": 7.27, "c": 9.804, "beta": 119.72}, "sites": [["Sr", "2e", 0.0106, 0.25, 0.2354], ["Sr", "2e", 0.2283, 0.25, 0.9818], ["Sr", "4f", 0.3374, 0.0016, 0.6739], ["Bi", "2e", 0.7638, 0.25, 0.7605], ["P", "2e", 0.3882, 0.25, 0.362], ["P", "2e", 0.63, 0.25, 0.0365], ["P", "2e", 0.965, 0.25, 0.5946], ["O", "2e", 0.1476, 0.25, 0.6726], ["O", "2e", 0.3312, 0.25, 0.4833], ["O", "2e", 0.5228, 0.25, 0.8561], ["O", "2e", 0.5274, 0.25, 0.1177], ["O", "2e", 0.5718, 0.25, 0.4419], ["O", "2e", 0.8846, 0.25, 0.4149], ["O", "2e", 0.9692, 0.25, 0.9688], ["O", "4f", 0.0949, 0.5806, 0.3518], ["O", "4f", 0.2631, 0.577, 0.9072], ["O", "4f", 0.3218, 0.0801, 0.2523]], "relaxed_in": "r²SCAN", "starting_structure": "a calculated one from the Materials Project"}, "values": {"sites": {"Sr1": {"Vzz_1e21_V_per_m2": -4.06, "asymmetry": 0.26, "isotope": "87Sr", "quadrupole_coupling_size_MHz": 29.9, "highest_NQR_line_MHz": 4.96}, "Sr2": {"Vzz_1e21_V_per_m2": -4.37, "asymmetry": 0.76, "isotope": "87Sr", "quadrupole_coupling_size_MHz": 32.3, "highest_NQR_line_MHz": 5.12}, "Sr3": {"Vzz_1e21_V_per_m2": -4.87, "asymmetry": 0.59, "isotope": "87Sr", "quadrupole_coupling_size_MHz": 35.9, "highest_NQR_line_MHz": 5.81}, "Bi": {"Vzz_1e21_V_per_m2": -106, "asymmetry": 0.0, "Vzz_axis": "towards a neighbouring O", "isotope": "209Bi", "quadrupole_coupling_size_MHz": 1077, "highest_NQR_line_MHz": 180}, "P1": {"Vzz_1e21_V_per_m2": 1.02, "asymmetry": 0.78}, "P2": {"Vzz_1e21_V_per_m2": 0.38, "asymmetry": 0.21}, "P3": {"Vzz_1e21_V_per_m2": 1.51, "asymmetry": 0.69}, "O1": {"Vzz_1e21_V_per_m2": 8.01, "asymmetry": 0.05, "isotope": "17O", "quadrupole_coupling_size_MHz": 4.96, "highest_NQR_line_MHz": 1.49}, "O2": {"Vzz_1e21_V_per_m2": 8.02, "asymmetry": 0.13, "isotope": "17O", "quadrupole_coupling_size_MHz": 4.96, "highest_NQR_line_MHz": 1.48}, "O3": {"Vzz_1e21_V_per_m2": 7.75, "asymmetry": 0.29, "isotope": "17O", "quadrupole_coupling_size_MHz": 4.79, "highest_NQR_line_MHz": 1.42}, "O4": {"Vzz_1e21_V_per_m2": 7.6, "asymmetry": 0.07, "isotope": "17O", "quadrupole_coupling_size_MHz": 4.7, "highest_NQR_line_MHz": 1.41}, "O5": {"Vzz_1e21_V_per_m2": 7.87, "asymmetry": 0.02, "isotope": "17O", "quadrupole_coupling_size_MHz": 4.87, "highest_NQR_line_MHz": 1.46}, "O6": {"Vzz_1e21_V_per_m2": 7.51, "asymmetry": 0.01, "isotope": "17O", "quadrupole_coupling_size_MHz": 4.65, "highest_NQR_line_MHz": 1.39}, "O7": {"Vzz_1e21_V_per_m2": 5.93, "asymmetry": 0.16, "isotope": "17O", "quadrupole_coupling_size_MHz": 3.67, "highest_NQR_line_MHz": 1.1}, "O8": {"Vzz_1e21_V_per_m2": 7.23, "asymmetry": 0.47, "isotope": "17O", "quadrupole_coupling_size_MHz": 4.48, "highest_NQR_line_MHz": 1.29}, "O9": {"Vzz_1e21_V_per_m2": 7.88, "asymmetry": 0.12, "isotope": "17O", "quadrupole_coupling_size_MHz": 4.88, "highest_NQR_line_MHz": 1.46}, "O10": {"Vzz_1e21_V_per_m2": 8.39, "asymmetry": 0.06, "isotope": "17O", "quadrupole_coupling_size_MHz": 5.2, "highest_NQR_line_MHz": 1.56}}}, "ground_state": {"method": "r²SCAN", "program": "dft", "energy_above_hull_meV_per_atom": 7, "magnetic_order": "none"}, "notes_on_the_results": {"notes": ["By Löwdin's projections, Bi's p orbital along the axis of Vzz holds 0.60 electrons, and the two across it 0.46 each on average. These counts move charge from anions to cations, so they compare only between sites with like neighbours, and to about 0.03 electron. In our tests an imbalance of under 0.2 electron followed the gradient poorly.", "The remaining notes are on the crystal's structure and ground state.", "The ground state's band edges weren't searched for again with spin–orbit coupling, so its gap with that may be too wide.", "Without spin–orbit coupling, a wide gap in r²SCAN of an oxide of Bi is typically within about 10% of the measured edge of absorption."]}, "run_times": {"this_property": ["r²SCAN single point with electric field gradients (42 atoms, 72 k-points, 800 eV cutoff): 43 s on 16 vCPUs (AMD EPYC).", "r²SCAN single point (42 atoms, 72 k-points): 33 s on 16 vCPUs (AMD EPYC).", "Together these used 20 vCPU-minutes."]}}